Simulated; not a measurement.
{"formula": "VF4", "space_group": "C2/m", "property": "a calculation that gave no result", "of": {"calculation": "magnetocrystalline anisotropy", "settings": {"functional": "r2SCAN", "self-consistent": false}}, "method": {"name": "magnetocrystalline anisotropy, for the crystal as relaxed in r²SCAN+U+rVV10 (U = 1 eV on V)", "program": "dft"}, "notes": ["The remaining notes are on the crystal's structure and ground state.", "In our tests on five chlorides and bromides, the gap in r²SCAN with a U was up to 1.5 eV too narrow. We have tested no fluoride, whose gap may be several eV too narrow.", "r²SCAN+U+rVV10 can choose the wrong magnetic order, or give one to a crystal that really has none.", "A U can give moments to a compound with one d electron that really has none, as it does the metal SrVO₃, and VO₂, whose ions really pair."], "caution": "The crystal's structure or ground state is in some doubt; see the notes after the results.", "structure": {"cell": {"a": 9.806, "b": 3.018, "c": 4.617, "beta": 116.52}, "sites": [["V", "2a", 0, 0, 0], ["F", "4i", 0.1173, 0, 0.4125], ["F", "4i", 0.3882, 0, 0.051]], "relaxed_in": "r²SCAN+U+rVV10 (U = 1 eV on V)", "starting_structure": "a calculated one from the Materials Project"}, "ground_state": {"method": "r²SCAN+U+rVV10", "program": "dft", "energy_above_hull_meV_per_atom": 52, "magnetic_order": "ferromagnetic", "kind_of_order_is_decided_in_this_method": false}, "notes_on_the_results": {"notes": ["The anisotropy is not settled, since second variation couldn't be solved, and self-consistent runs alone aren't made for an order of so low a symmetry. The finest k-mesh has 72 points, with a smearing of 0.05 eV.", "The remaining notes are on the crystal's structure and ground state.", "The crystal's relaxation began in space group Pc with 10 atoms in the primitive cell, and ended within 0.03 Å of the higher symmetry of space group C2/m.", "The crystal lies 52 meV per atom above another structure of this formula, a measured one (COD 1539645) in space group P2_1/c.", "The magnetic order is undecided, since the lowest states are too close to rank with confidence."]}, "run_times": {"this_calculation": ["r²SCAN single point with force-theorem magnetic anisotropy, stopped by an error (10 atoms, 72 k-points, spin-polarised): 15 s on 16 vCPUs (AMD EPYC).", "r²SCAN single point (10 atoms, 72 k-points, spin-polarised): 32 s on 4 vCPUs (Intel Xeon).", "pymatgen, Ewald sums of magnetic dipoles: 1 s on 4 vCPUs (Intel Xeon).", "Together these used 6.2 vCPU-minutes."]}}